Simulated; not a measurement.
{"formula": "Mg4In3Al", "space_group": "P4/mmm", "property": "relaxed structure and formation energy", "method": {"name": "r²SCAN", "program": "dft", "known_error": "On alloys and other crystals with few anions or none in our tests, it missed measured formation enthalpies by 0.05 eV per atom and volumes by 1.5% on average. Its competing phases and elements may have used any of our builds. Put on one zero, their energies agreed within 0.13 meV per atom in nine of ten, but about one magnetic run in fifty ended in another state."}, "notes": ["A learned potential took the relaxation's first steps, and DFT finished it. No distortion of lower symmetry was looked for, except any that an order of spins or orbitals brings, so the crystal may be unstable against one.", "The hull is built from a list of measured and predicted phases of these elements, in the same method. Most of those were relaxed by a learned potential and then loosely by DFT, which in a few left the potential's cell as it was.", "The states at the Fermi level are averaged over about 0.1 eV.", "A label such as Mg1 counts that element's sites, in the structure's order.", "The formation energy is relative to hcp Mg, tetragonal In and fcc Al.", "Our list of phases has no other structure of this formula, so none was compared."], "structure": {"cell": {"a": 3.659, "c": 13.12}, "sites": [["Mg", "2g", 0, 0, 0.1297], ["Mg", "2g", 0, 0, 0.3853], ["In", "1c", 0.5, 0.5, 0], ["In", "2h", 0.5, 0.5, 0.2599], ["Al", "1d", 0.5, 0.5, 0.5]], "relaxed_in": "r²SCAN", "before_relaxation": {"source": "a calculated one from the Alexandria database", "space_group": "P4/mmm", "cell": {"a": 3.618, "c": 13.842}, "sites": [["Mg", "2g", 0, 0, 0.1303], ["Mg", "2g", 0, 0, 0.3871], ["In", "1c", 0.5, 0.5, 0], ["In", "2h", 0.5, 0.5, 0.2598], ["Al", "1d", 0.5, 0.5, 0.5]]}}, "values": {"formation_energy_eV_per_atom": -0.051, "energy_above_hull_meV_per_atom": 66, "cohesive_energy_eV_per_atom": 2.25, "band_gap_eV": 0.0, "states_at_fermi_level_per_eV_per_atom": 0.37, "unenhanced_sommerfeld_coefficient_mJ_per_K2_per_mol_of_atoms": 0.88, "density_g_per_cm3": 4.43, "volume_Å3_per_atom": 21.96, "magnetic_order": "none", "dimensions_of_bonding": 3, "is_polar": false, "nearest_neighbours_Å": {"Mg–Al": 2.99, "Mg–In": 3.07}, "neighbours": {"Mg1": "8 In at 3.10 Å and 6 Mg (1 at 3.35, 1 at 3.40 and 4 at 3.66 Å)", "Mg2": "4 Al at 2.99 Å, 2 Mg at 3.01 and 3.35 Å and 4 In at 3.07 Å", "In1": "8 Mg at 3.10 Å and 2 In at 3.41 Å", "In2": "8 Mg (4 at 3.07 and 4 at 3.10 Å), 1 Al at 3.15 Å and 1 In at 3.41 Å", "Al": "8 Mg at 2.99 Å and 2 In at 3.15 Å"}, "shortest_distances_of_other_pairs_Å": {"Al–Al": 3.66}, "lowest_mixture_of_other_formulas": [{"formula": "MgIn", "space_group": "P4/mmm", "share_of_atoms": 0.5, "formation_energy_eV_per_atom": -0.136, "structure_is_from": "the Materials Project"}, {"formula": "Mg2In", "space_group": "P-62m", "share_of_atoms": 0.375, "formation_energy_eV_per_atom": -0.13, "structure_is_from": "the Materials Project"}, {"formula": "Al", "share_of_atoms": 0.125}], "energy_above_that_mixture_meV_per_atom": 66}, "notes_on_the_results": {"notes": ["No moments survive from a start with parallel spins."]}, "run_times": {"relaxation_and_ground_state": ["The learned potential PET-MAD, first guess at the structure, which DFT may not use (8 atoms): 14 s on 4 vCPUs (AMD EPYC).", "r²SCAN single point, 4 runs (8 atoms): from 5 s (196 k-points, light settings) to 11 s (50 k-points, spin-polarised) on 4 vCPUs (AMD EPYC), summing to 33 s.", "r²SCAN relaxation (8 atoms, 196 k-points, 5 steps): 17 s on 4 vCPUs (AMD EPYC).", "r²SCAN relaxation (8 atoms, 484 k-points, 4 steps): 8 s on 16 vCPUs (AMD EPYC).", "r²SCAN single point with band energies (8 atoms, 256 k-points, bands at 141 k-points): 7 s on 16 vCPUs (AMD EPYC).", "Together these used 8.3 vCPU-minutes."]}}